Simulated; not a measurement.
{"formula": "Y2Mg3Ni2", "space_group": "Cmmm", "property": "Bader charges", "method": {"name": "r²SCAN, with Bader's analysis of the density", "program": "our DFT code", "known_error": "In our tests on over 100 crystals, our DFT code's and VASP's mean charges of an element differed by 0.01 e in the median, and by about 0.3 e at most, in perchlorates, where our DFT code's match a calculation with all the electrons."}, "notes": ["Sites are numbered by element in the order of the structure's list, and are given only where an element's atoms differ by 0.05 e or more.", "A Bader charge is not an oxidation state: in a salt it's usually smaller, and in an alloy it also counts how the atoms share the space.", "Our own script averages the atoms' charges, and gives any maximum of the density on a bond between two like atoms of a non-metal or metalloid to those atoms.", "Electrons between the atoms, as in an electride, count as an atom's unless the density has a maximum there."], "structure": {"cell": {"a": 3.859, "b": 21.258, "c": 3.671}, "sites": [["Y", "4i", 0, 0.1765, 0], ["Mg", "2a", 0, 0, 0], ["Mg", "4j", 0, 0.4198, 0.5], ["Ni", "4j", 0, 0.2854, 0.5]], "relaxed_in": "r²SCAN", "starting_structure": "a calculated one from the Open Quantum Materials Database"}, "values": {"mean_charges_e": {"Y": 1.48, "Mg": 0.14, "Ni": -1.68}, "charges_of_unlike_sites_e": {"Mg1": -0.51, "Mg2": 0.46}, "mean_basin_volumes_Å3": {"Y": 17.1, "Mg": 22.6, "Ni": 24.2}}, "ground_state": {"method": "r²SCAN", "program": "our DFT code", "energy_above_hull_meV_per_atom": 0, "magnetic_order": "none"}, "run_times": {"this_property": ["Our DFT code, r²SCAN single point with Bader charges (7 atoms, 640 k-points): 31 s on 4 vCPUs (AMD EPYC)."]}}